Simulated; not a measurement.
{"series": "Ions by the loss of H from GeH2Meₙ, in the gas", "what_changes": "the number of Me ligands, n", "about": "These values are gathered from the members' own records, and the series may have further members that aren't given here. A pair of members is compared in the methods that have both. The methods disagree on it if two put it in opposite orders, each by more than any stated margin, and it's otherwise too close to tell if one is within that margin. Signs are counted likewise. A percentage is null where the mean size is within the margin. Agreement between methods doesn't show that they're right.", "quantities": [{"quantity": "the threshold at 0 K of dissociative attachment, with the electron on what is lost, in eV", "methods_and_checks": ["A threshold is the least energy that an electron has to bring for the parts at rest, with no barrier or resonance calculated, and a negative one means that the step gives out energy. Single points in PySCF, in a triple-zeta basis with diffuse functions (quadruple zeta for CCSD(T)), on ωB97X-D3(BJ) structures, with a shared spin–orbit shift and, unless the value is vertical, zero-point energy. A member may never have been made. Each ion has the lowest form that any start reached. Other isomers weren't searched for, and may lie lower. Thresholds of attachment aren't checked against measurements."], "members": [{"member": "e⁻ + GeH2 → GeH + H⁻", "ωB97M-V": 2.14, "PBE0-D3(BJ)": 2.23, "r²SCAN-D4": 2.17, "B2GP-PLYP-D3(BJ)": 2.33, "CCSD(T)": 2.2}, {"member": "e⁻ + GeH2Me → GeHMe + H⁻", "ωB97M-V": 1.54, "PBE0-D3(BJ)": 1.8, "r²SCAN-D4": 1.85, "B2GP-PLYP-D3(BJ)": 1.83, "CCSD(T)": 1.66}, {"member": "e⁻ + GeH2Me2 → GeHMe2 + H⁻", "ωB97M-V": 2.83, "PBE0-D3(BJ)": 2.9, "r²SCAN-D4": 2.82, "B2GP-PLYP-D3(BJ)": 3.04, "CCSD(T)": 2.93}], "agreement": {"margin": 0.05, "all methods": {"on_each_member's_sign": {"agree": 3, "disagree": 0}, "on_each_pair's_order": {"agree": 3, "disagree": 0}}, "PBE0-D3(BJ) against ωB97M-V": {"on_each_member's_sign": {"agree": 3, "disagree": 0}, "on_each_pair's_order": {"agree": 3, "disagree": 0}, "mean_difference": 0.14, "mean_absolute_difference_as_percent_of_the_mean_size": 6.5, "mean_absolute_difference_in_changes_between_members_as_percent_of_their_mean_size": 14.7}, "r²SCAN-D4 against ωB97M-V": {"on_each_member's_sign": {"agree": 3, "disagree": 0}, "on_each_pair's_order": {"agree": 3, "disagree": 0}, "mean_difference": 0.11, "mean_absolute_difference_as_percent_of_the_mean_size": 5.4, "mean_absolute_difference_in_changes_between_members_as_percent_of_their_mean_size": 24.8}, "B2GP-PLYP-D3(BJ) against ωB97M-V": {"on_each_member's_sign": {"agree": 3, "disagree": 0}, "on_each_pair's_order": {"agree": 3, "disagree": 0}, "mean_difference": 0.23, "mean_absolute_difference_as_percent_of_the_mean_size": 10.6, "mean_absolute_difference_in_changes_between_members_as_percent_of_their_mean_size": 7.8}, "CCSD(T) against ωB97M-V": {"on_each_member's_sign": {"agree": 3, "disagree": 0}, "on_each_pair's_order": {"agree": 3, "disagree": 0}, "mean_difference": 0.0933, "mean_absolute_difference_as_percent_of_the_mean_size": 4.3, "mean_absolute_difference_in_changes_between_members_as_percent_of_their_mean_size": 4.7}}}, {"quantity": "the threshold at 0 K of dissociative ionisation, in eV", "methods_and_checks": ["A threshold is the least energy that an electron has to bring for the parts at rest, with no barrier or resonance calculated, and a negative one means that the step gives out energy. Single points in PySCF, in a triple-zeta basis with diffuse functions (quadruple zeta for CCSD(T)), on ωB97X-D3(BJ) structures, with a shared spin–orbit shift and, unless the value is vertical, zero-point energy. A member may never have been made. Each ion has the lowest form that any start reached. Other isomers weren't searched for, and may lie lower. The check that follows covers only the members that are marked as within it. On 16 measured thresholds of dissociative ionisation (of halomethanes, three hydrides and three carbonyls), ωB97M-V is off by a mean of 0.25 eV (2.1%), which passes the limit of 3% that was set beforehand, as do its trends."], "members": [{"member": "e⁻ + GeH2 → GeH⁺ + H + 2 e⁻", "ωB97M-V": 10.58, "PBE0-D3(BJ)": 10.65, "r²SCAN-D4": 10.84, "B2GP-PLYP-D3(BJ)": 10.57, "CCSD(T)": 10.69}, {"member": "e⁻ + GeH2Me → GeHMe⁺ (rearranged) + H + 2 e⁻", "note": "GeHMe⁺ has 1 stretched or broken Ge–H bond (2.23 Å) and 1 new C–H contact at a bonding distance (1.11 Å). So this value isn't comparable with an intact ion's.", "ωB97M-V": 10.44, "PBE0-D3(BJ)": 10.56, "r²SCAN-D4": 10.8, "B2GP-PLYP-D3(BJ)": 10.52, "CCSD(T)": 10.7}, {"member": "e⁻ + GeH2Me2 → GeHMe2⁺ + H + 2 e⁻", "ωB97M-V": 10.28, "PBE0-D3(BJ)": 10.22, "r²SCAN-D4": 10.34, "B2GP-PLYP-D3(BJ)": 10.25, "CCSD(T)": 10.43}], "agreement": {"margin": 0.05, "all methods": {"on_each_member's_sign": {"agree": 3, "disagree": 0}, "on_each_pair's_order": {"agree": 2, "disagree": 0, "too_close_to_tell": 1}}, "PBE0-D3(BJ) against ωB97M-V": {"on_each_member's_sign": {"agree": 3, "disagree": 0}, "on_each_pair's_order": {"agree": 3, "disagree": 0}, "mean_difference": 0.0433, "mean_absolute_difference_as_percent_of_the_mean_size": 0.8, "mean_absolute_difference_in_changes_between_members_as_percent_of_their_mean_size": 60.0}, "r²SCAN-D4 against ωB97M-V": {"on_each_member's_sign": {"agree": 3, "disagree": 0}, "on_each_pair's_order": {"agree": 2, "disagree": 0, "too_close_to_tell": 1}, "mean_difference": 0.227, "mean_absolute_difference_as_percent_of_the_mean_size": 2.2, "mean_absolute_difference_in_changes_between_members_as_percent_of_their_mean_size": 100.0}, "B2GP-PLYP-D3(BJ) against ωB97M-V": {"on_each_member's_sign": {"agree": 3, "disagree": 0}, "on_each_pair's_order": {"agree": 2, "disagree": 0, "too_close_to_tell": 1}, "mean_difference": 0.0133, "mean_absolute_difference_as_percent_of_the_mean_size": 0.4, "mean_absolute_difference_in_changes_between_members_as_percent_of_their_mean_size": 36.7}, "CCSD(T) against ωB97M-V": {"on_each_member's_sign": {"agree": 3, "disagree": 0}, "on_each_pair's_order": {"agree": 2, "disagree": 0, "too_close_to_tell": 1}, "mean_difference": 0.173, "mean_absolute_difference_as_percent_of_the_mean_size": 1.7, "mean_absolute_difference_in_changes_between_members_as_percent_of_their_mean_size": 50.0}}}, {"quantity": "the threshold at 0 K of dissociative attachment, with the electron on what remains, in eV", "methods_and_checks": ["A threshold is the least energy that an electron has to bring for the parts at rest, with no barrier or resonance calculated, and a negative one means that the step gives out energy. Single points in PySCF, in a triple-zeta basis with diffuse functions (quadruple zeta for CCSD(T)), on ωB97X-D3(BJ) structures, with a shared spin–orbit shift and, unless the value is vertical, zero-point energy. A member may never have been made. Each ion has the lowest form that any start reached. Other isomers weren't searched for, and may lie lower. Thresholds of attachment aren't checked against measurements."], "members": [{"member": "e⁻ + GeH2 → GeH⁻ + H", "ωB97M-V": 1.84, "PBE0-D3(BJ)": 1.59, "r²SCAN-D4": 1.5, "B2GP-PLYP-D3(BJ)": 1.76, "CCSD(T)": 1.77}, {"member": "e⁻ + GeH2Me → GeHMe⁻ + H", "ωB97M-V": 1.6, "PBE0-D3(BJ)": 1.56, "r²SCAN-D4": 1.57, "B2GP-PLYP-D3(BJ)": 1.61, "CCSD(T)": 1.61}, {"member": "e⁻ + GeH2Me2 → GeHMe2⁻ + H", "ωB97M-V": 2.32, "PBE0-D3(BJ)": 2.31, "r²SCAN-D4": 2.3, "B2GP-PLYP-D3(BJ)": 2.35, "CCSD(T)": 2.36}], "agreement": {"margin": 0.05, "all methods": {"on_each_member's_sign": {"agree": 3, "disagree": 0}, "on_each_pair's_order": {"agree": 2, "disagree": 1}}, "PBE0-D3(BJ) against ωB97M-V": {"on_each_member's_sign": {"agree": 3, "disagree": 0}, "on_each_pair's_order": {"agree": 2, "disagree": 0, "too_close_to_tell": 1}, "mean_difference": -0.1, "mean_absolute_difference_as_percent_of_the_mean_size": 5.2, "mean_absolute_difference_in_changes_between_members_as_percent_of_their_mean_size": 33.3}, "r²SCAN-D4 against ωB97M-V": {"on_each_member's_sign": {"agree": 3, "disagree": 0}, "on_each_pair's_order": {"agree": 2, "disagree": 1}, "mean_difference": -0.13, "mean_absolute_difference_as_percent_of_the_mean_size": 6.8, "mean_absolute_difference_in_changes_between_members_as_percent_of_their_mean_size": 44.4}, "B2GP-PLYP-D3(BJ) against ωB97M-V": {"on_each_member's_sign": {"agree": 3, "disagree": 0}, "on_each_pair's_order": {"agree": 3, "disagree": 0}, "mean_difference": -0.0133, "mean_absolute_difference_as_percent_of_the_mean_size": 2.1, "mean_absolute_difference_in_changes_between_members_as_percent_of_their_mean_size": 15.3}, "CCSD(T) against ωB97M-V": {"on_each_member's_sign": {"agree": 3, "disagree": 0}, "on_each_pair's_order": {"agree": 3, "disagree": 0}, "mean_difference": -0.00667, "mean_absolute_difference_as_percent_of_the_mean_size": 2.1, "mean_absolute_difference_in_changes_between_members_as_percent_of_their_mean_size": 15.3}}}]}